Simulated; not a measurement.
{"formula": "In2TeSe2", "space_group": "I4_1md", "property": "point defect", "of": {"defect": "N on Te's site"}, "method": {"name": "HSE06 supercell at one k-point, with the atoms held where r²SCAN+rVV10 left them after a search in PBEsol, and corrected for its size", "program": "VASP 6.6.1, with our DFT code for the band gap and the permittivities, and pydefect 0.10.1 for the correction", "known_error": "Only two deep acceptors' levels were checked, which were 0.06 and 0.13 eV deeper than measured."}, "notes": ["Charges from +1 to −1 were calculated, in a supercell of 50 atoms whose images lie 11.4 Å apart. There, at one mean-value k-point, away from Γ, VASP relaxed eight defect structures with PBEsol, and then, with r²SCAN+rVV10, the best at each charge that the defect held. A relaxation stops, often at its first step in the second functional, once it is predicted to gain under 4 meV more in the first or 8 meV in the second, and that gain is counted. One that runs out of steps may have up to 50 meV left. The size correction (after Kumagai and Oba) uses a static permittivity of 7.5 to 9.4 by axis.", "Only the nearest neighbours are listed, so longer bonds may be left out.", "The remaining notes are on the crystal's structure and ground state.", "The gap in r²SCAN+rVV10 is typically 20 to 30% too narrow, by our tests.", "With spin–orbit coupling a gap in r²SCAN+rVV10 is usually too narrow, so it needn't be nearer the real one than the gap without."], "structure": {"cell": {"a": 7.698, "c": 11.441}, "sites": [["In", "8b", 0, 0.2301, 0], ["Te", "4a", 0, 0, 0.5944], ["Se", "8b", 0, 0.2458, 0.2265]], "relaxed_in": "r²SCAN+rVV10", "starting_structure": "a calculated one, made by putting other elements into a structure from the Materials Project or the Crystallography Open Database and relaxing it with the learned potential PET-OMat"}, "values": {"host_band_gap_eV": 2.2, "stable_charges": [0, -1], "transition_levels": [{"charges": "0/-1", "above_valence_band_eV": 1.46, "below_conduction_band_eV": 0.75}]}, "ground_state": {"method": "r²SCAN+rVV10", "program": "our DFT code", "energy_above_hull_meV_per_atom": 9, "magnetic_order": "none"}, "notes_on_the_results": {"notes": ["VASP then ran HSE06 on two of the defect's structures and on the perfect cell, with the atoms held. Those are the states that were stable in r²SCAN or might become so, and the hybrid hasn't tested any other charge. The valence-band top is the perfect cell's highest level, moved by r²SCAN's step from its k-point to the true top, and the gap of 2.2 eV is HSE06's by our DFT code. These values leave out spin–orbit coupling, which narrows the ground state's gap by 0.16 eV.", "As the Fermi level rises through the gap, the defect's charge goes from 0 to −1. (0/−1) lies 1.46 eV above the valence-band top and 0.75 eV below the conduction-band bottom. No positive state was found to be stable in the gap.", "Counting from the valence-band top, the study from r²SCAN+rVV10's energies, in the same gap, has (0/−1) at 1.30 eV.", "At a charge of −1, it has 2 In at 2.04 Å, where Te had 2 In at 2.74 Å, and lies 0.6 Å off the site. At a charge of 0, with one unpaired electron and 88% of the atoms' spin on one N, it has 2 In at 2.13 Å, where Te had 2 In at 2.74 Å, and lies 0.8 Å off the site."]}, "run_times": {"this_property": ["Our DFT code, r²SCAN single point, 2 runs (10 atoms): 5 s (3×3×3 k-mesh) and 22 s (5×5×5 k-mesh) on 4 vCPUs.", "Our DFT code, r²SCAN single point with band energies (10 atoms, 3×3×3 k-mesh, bands at 42 k-points): 10 s on 16 vCPUs (Intel Xeon).", "Our DFT code, r²SCAN single point with band energies, 2 runs (10 atoms): 6 s (3×3×3 k-mesh, bands at 3 k-points) and 13 s (75 k-points, bands at 4 k-points) on 4 vCPUs.", "Our DFT code, HSE06 single point with band energies (10 atoms, 3×3×3 k-mesh, bands at 1 k-point): 40 s on 16 vCPUs (Intel Xeon).", "Our DFT code, r²SCAN DFPT Γ-point phonons, permittivity and Born charges with their ground state (10 atoms, 75 k-points, further k-points of its own for the field's response): 46 s on 16 vCPUs (AMD EPYC).", "pydefect, finite-size charge corrections, 9 runs: 2 to 3 s each on 4 vCPUs, summing to 21 s.", "Its runs, timed or not, include those on the perfect crystal, and the semilocal search for the defect's structures."]}}